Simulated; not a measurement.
{"material": "amorphous SiO₂/largely crystalline HfO₂ with an oxide layer of P, at 10.9×10¹⁴ cations/cm²", "family": "thinner and thicker dipole layers between amorphous silica and largely crystalline hafnia", "design": {"dopant": "P", "codopant": null, "share": 50, "cations": 12}, "added_cations_1e14_per_cm2": {"P": 10.88}, "method": "Learned potentials made this structure. NEP89 quenched the two films, and PET-MAD relaxed them, and then, with every mass set to 25 u, melted the middle of the stack at 5000 K, held it at 3200 K for 4.5 ps, cooled it to 1400 K in 9 ps and then to 100 K, and relaxed it. r²SCAN at 500 eV (PAW, Γ point, dipole correction) then relaxed it for up to 12 steps, towards 0.12 eV/Å. Atoms tagged 0 stayed where the potentials put them, and those tagged 2 moved as one body. The undoped stacks' and crystalline oxides' values were calculated beforehand in the DFT code, with the same PAW files. A threshold shift is the vacuum step of a blank, which is the same stack with a layer of HfO₂, less this stack's. In trials with P alone, at eight cations a cell, no chain of bonds joined the silica to the hafnia in 3 of 16 cells. The shift of such a cell is that of two separate faces with the oxide between them, and not of a bonded gate stack. The blank's layer has as many cations as this one. What HSE06 adds to the blank is taken from a blank with eight. No cell was tested for whether bonds still join the silica to the hafnia.", "check_against_measurements": "At this dose the method failed its check. With La, Al and Y, mean shifts from the blank were 0.37 V off, where predicting no shift gives 0.29, though the three came out in the measured order. From the stack with no layer, which wasn't the check's zero, they were 0.20 V off. The measured values were interpolated or scaled from other doses, and the other elements and quantities are unchecked at this one. No measured shift was compared for P.", "limits": "There is no silicon channel, gate metal or fixed charge, and the layer was put at the interface by hand. The potentials have no explicit long-range electrostatics. PET-MAD's energies favour large dipoles more than r²SCAN's do, so it probably exaggerates differences between layers. The slab's free faces can set its gap. The melt's height is fixed by an assumed volume for each oxide, which the added thickness mostly repeats.", "note": "This is one small glass. Its step scatters from glass to glass by 0.6 to 1.2 V, depending on the layer, so only the mean of many is a prediction. A state's shares are as the DFT code divides it among the atoms, and another division would give other shares.", "zero_of_the_shifts": "The blank only adds HfO₂ to HfO₂, which should shift nothing, yet its vacuum step lies 0.41 ± 0.05 V from that of the stack with no layer, for an unknown cause. So the zero of these shifts is unsure by about that much, and those from the blank were mostly more negative than the measured ones.", "threshold_shift_of_all_cells_V": {"mean": -1.039, "standard_error": 0.156, "cells": 119, "mean_from_the_stack_with_no_layer": -0.634}, "r2SCAN": {"vacuum_step_hafnia_less_silica_eV": -0.835, "slab_gap_eV": 4.255, "highest_filled_state_shares": {"O": 0.95, "Si": 0.0, "Hf": 0.05, "P": 0.0}, "lowest_empty_state_shares": {"O": 0.39, "Si": 0.0, "Hf": 0.61, "P": 0.0}, "threshold_shift_V": -0.716, "largest_force_left_eV_per_angstrom": 0.331, "dopants": {"P": {"effective_coordination_number": 3.78, "oxygen_bond_angstrom": 1.533, "share_of_its_oxygens_on_Si": 0.08, "share_of_its_oxygens_on_Hf": 0.46}}, "Si_O_Si_bridges": 46, "oxygens_on_one_Si": 4, "O_O_bonds": 0}, "structure_from_the_learned_potentials": {"cell_angstrom": [10.5, 10.5, 32.0], "elements": "O Si Si O O O Si O O O O Si O Si Si O Si Si O O O Si Si O O O O O O O O O Si O O O Si Si O O O Si O O O O Si O Si O Si O O O O Si O O Si Si O O Si Si O O Si O Si O O O Hf O O Hf O O Hf O O O Hf Hf Hf O O Hf O O Hf O O Hf O O O Hf O O O O O O Hf Hf O O O O O O O O O O O Hf Hf O O O O O O Hf Hf O O Hf O O Hf Hf Hf O O O O Hf O Hf Hf Hf O P O O O O P O O O O O O P P O O O O P P P O O P O O O O O O O O P P O O O O P O P", "tags": "110111100111101011111011101101111001010000000011000001100111110010010000122122112221122122111222111111122111211212221221112122122211222221111221111111111111111111111111111111111111111111", "positions_angstrom": [[1.539, 2.643, 9.639], [1.67, 7.961, 9.276], [0.545, 3.571, 8.719], [0.344, 2.503, 11.96], [10.457, 4.642, 9.794], [8.299, 3.076, 11.54], [4.544, 2.822, 12.654], [4.433, 6.752, 5.132], [5.133, 9.379, 5.628], [9.042, 9.34, 10.804], [4.843, 5.477, 9.358], [9.998, 6.076, 10.336], [8.72, 0.77, 12.492], [8.955, 9.348, 6.768], [5.188, 10.306, 12.046], [5.259, 4.156, 5.188], [0.158, 8.652, 13.861], [8.337, 9.729, 12.247], [0.242, 5.512, 16.198], [6.39, 1.919, 9.884], [10.286, 0.758, 17.127], [8.358, 6.497, 8.022], [2.393, 9.645, 11.754], [5.646, 3.582, 11.772], [3.068, 2.951, 11.982], [4.256, 7.725, 7.569], [8.662, 6.537, 9.596], [0.539, 9.174, 15.318], [6.817, 6.023, 7.946], [5.024, 1.268, 12.788], [9.108, 8.866, 13.382], [6.677, 9.648, 12.335], [5.97, 0.465, 9.298], [9.848, 2.943, 7.744], [9.446, 10.3, 7.982], [3.86, 9.459, 12.474], [4.066, 5.213, 5.566], [1.785, 2.246, 11.229], [5.896, 3.523, 7.598], [5.955, 1.586, 5.672], [10.474, 4.151, 5.455], [6.244, 3.152, 6.052], [1.408, 8.662, 7.805], [2.59, 8.597, 5.564], [10.284, 9.016, 5.843], [8.441, 7.936, 7.342], [6.873, 3.151, 10.824], [9.464, 1.28, 10.062], [6.064, 0.06, 6.286], [7.864, 3.404, 5.866], [1.165, 8.214, 6.272], [2.559, 4.74, 5.118], [1.379, 4.453, 7.621], [7.323, 10.132, 9.286], [2.099, 0.685, 11.404], [1.242, 4.994, 6.07], [0.971, 6.608, 6.101], [2.519, 6.603, 9.125], [9.388, 1.907, 11.578], [8.893, 10.366, 9.514], [4.97, 10.407, 10.43], [7.155, 4.329, 9.793], [9.262, 3.897, 6.53], [3.867, 6.323, 8.359], [2.392, 8.959, 10.291], [5.434, 0.229, 7.786], [4.122, 8.143, 5.971], [0.413, 7.368, 10.084], [6.134, 4.733, 8.659], [9.126, 5.378, 7.172], [7.634, 10.082, 6.129], [3.843, 5.244, 7.165], [3.948, 2.561, 20.789], [5.489, 7.698, 25.065], [5.488, 10.422, 24.872], [0.167, 2.095, 21.235], [8.988, 7.698, 25.064], [7.24, 5.212, 26.826], [0.632, 9.322, 17.284], [7.196, 3.75, 23.232], [8.991, 10.421, 24.872], [0.238, 2.771, 26.876], [8.988, 3.919, 26.453], [8.994, 4.696, 22.814], [7.11, 1.828, 21.42], [3.738, 5.212, 26.827], [8.986, 2.447, 25.064], [2.919, 7.833, 21.341], [3.738, 8.02, 26.879], [7.238, 2.77, 26.882], [0.226, 5.064, 20.081], [0.402, 1.22, 23.198], [5.85, 3.332, 21.157], [8.99, 9.168, 26.455], [0.239, 8.02, 26.878], [0.239, 10.463, 26.829], [7.298, 6.268, 23.005], [1.992, 5.17, 22.826], [6.272, 8.672, 21.883], [3.45, 1.41, 19.098], [8.965, 5.638, 21.023], [7.012, 0.894, 23.116], [1.665, 6.221, 21.061], [0.237, 5.213, 26.827], [1.989, 3.918, 26.453], [7.534, 7.348, 21.23], [3.526, 9.145, 22.733], [3.668, 3.924, 22.412], [7.238, 10.461, 26.829], [3.784, 1.127, 23.34], [5.901, 5.866, 20.731], [8.99, 5.172, 24.869], [3.568, 6.527, 22.938], [1.989, 10.421, 24.872], [5.489, 5.172, 24.871], [5.489, 2.447, 25.066], [6.92, 7.311, 16.774], [5.489, 3.919, 26.454], [7.238, 6.583, 25.353], [0.226, 3.198, 19.59], [8.824, 2.818, 21.618], [0.184, 6.098, 23.34], [1.989, 2.446, 25.064], [1.096, 9.033, 21.742], [3.739, 2.771, 26.88], [3.738, 1.332, 25.355], [5.653, 4.766, 22.688], [7.239, 8.02, 26.881], [1.988, 5.172, 24.87], [1.989, 9.168, 26.454], [0.492, 4.002, 22.05], [5.112, 0.949, 21.216], [0.238, 6.582, 25.352], [5.489, 9.168, 26.455], [0.237, 1.332, 25.354], [1.988, 7.698, 25.062], [3.738, 10.462, 26.83], [2.176, 1.665, 21.346], [10.201, 4.556, 14.025], [2.1, 0.209, 22.804], [0.345, 8.838, 19.345], [7.238, 1.332, 25.355], [3.738, 6.583, 25.353], [5.328, 10.183, 22.788], [4.637, 3.659, 14.12], [0.362, 5.758, 13.059], [1.632, 5.204, 18.395], [3.971, 7.003, 19.775], [0.233, 6.983, 13.981], [9.106, 8.464, 17.232], [3.446, 10.404, 18.93], [2.531, 10.011, 17.758], [8.313, 1.944, 16.186], [9.223, 8.455, 21.275], [7.476, 7.797, 19.156], [8.47, 4.385, 15.825], [7.482, 2.926, 13.945], [7.552, 3.068, 15.378], [10.006, 4.378, 15.532], [7.208, 0.413, 19.81], [9.918, 6.136, 18.465], [1.684, 5.363, 12.613], [6.07, 1.585, 17.888], [7.721, 8.318, 17.767], [9.884, 1.559, 15.92], [4.852, 4.092, 15.592], [1.31, 7.413, 17.218], [1.23, 9.078, 12.727], [0.71, 6.113, 17.645], [5.54, 5.792, 18.2], [4.044, 4.435, 19.682], [4.359, 7.617, 16.783], [10.191, 1.158, 14.564], [0.049, 3.071, 16.132], [3.051, 9.582, 20.149], [7.062, 9.738, 17.583], [3.727, 3.938, 16.488], [4.79, 5.736, 19.624], [5.445, 6.669, 16.864], [9.756, 5.908, 11.967], [4.976, 9.955, 18.727], [5.494, 5.598, 15.662], [6.2, 3.327, 16.092], [6.33, 0.317, 18.553], [10.041, 0.235, 20.692], [10.395, 9.253, 20.734]]}, "structure_after_r2SCAN": {"cell_angstrom": [10.5, 10.5, 32.0], "elements": "O Si Si O O O Si O O O O Si O Si Si O Si Si O O O Si Si O O O O O O O O O Si O O O Si Si O O O Si O O O O Si O Si O Si O O O O Si O O Si Si O O Si Si O O Si O Si O O O Hf O O Hf O O Hf O O O Hf Hf Hf O O Hf O O Hf O O Hf O O O Hf O O O O O O Hf Hf O O O O O O O O O O O Hf Hf O O O O O O Hf Hf O O Hf O O Hf Hf Hf O O O O Hf O Hf Hf Hf O P O O O O P O O O O O O P P O O O O P P P O O P O O O O O O O O P P O O O O P O P", "tags": "110111100111101011111011101101111001010000000011000001100111110010010000122122112221122122111222111111122111211212221221112122122211222221111221111111111111111111111111111111111111111111", "positions_angstrom": [[1.484, 2.586, 9.622], [1.646, 7.94, 9.266], [0.545, 3.571, 8.719], [0.248, 2.475, 11.943], [10.444, 4.616, 9.8], [8.142, 2.978, 11.68], [4.414, 2.744, 12.61], [4.433, 6.752, 5.132], [5.133, 9.379, 5.628], [9.017, 9.304, 10.73], [4.848, 5.486, 9.355], [9.968, 6.045, 10.331], [8.748, 0.64, 12.473], [8.955, 9.348, 6.768], [5.094, 10.222, 11.984], [5.259, 4.156, 5.188], [0.003, 8.531, 13.81], [8.266, 9.64, 12.168], [-0.426, 5.54, 16.137], [6.272, 1.873, 9.961], [9.862, 0.718, 17.239], [8.358, 6.497, 8.022], [2.296, 9.593, 11.782], [5.526, 3.587, 11.807], [2.962, 2.909, 11.914], [4.256, 7.725, 7.569], [8.623, 6.495, 9.604], [0.153, 9.092, 15.285], [6.817, 6.023, 7.946], [4.869, 1.191, 12.654], [8.98, 8.663, 13.241], [6.609, 9.616, 12.255], [5.918, 0.431, 9.309], [9.848, 2.943, 7.744], [9.446, 10.3, 7.982], [3.775, 9.381, 12.457], [4.066, 5.213, 5.566], [1.684, 2.189, 11.214], [5.896, 3.523, 7.598], [5.955, 1.586, 5.672], [10.474, 4.151, 5.455], [6.244, 3.152, 6.052], [1.408, 8.662, 7.805], [2.59, 8.597, 5.564], [10.284, 9.016, 5.843], [8.441, 7.936, 7.342], [6.758, 3.121, 10.877], [9.352, 1.307, 10.053], [6.064, 0.06, 6.286], [7.864, 3.404, 5.866], [1.165, 8.214, 6.272], [2.559, 4.74, 5.118], [1.379, 4.453, 7.621], [7.291, 10.137, 9.267], [1.974, 0.628, 11.434], [1.242, 4.994, 6.07], [0.971, 6.608, 6.101], [2.515, 6.596, 9.117], [9.292, 1.861, 11.594], [8.854, 10.373, 9.491], [4.894, 10.281, 10.363], [7.112, 4.264, 9.819], [9.262, 3.897, 6.53], [3.867, 6.323, 8.359], [2.318, 8.926, 10.315], [5.434, 0.229, 7.786], [4.122, 8.143, 5.971], [0.376, 7.326, 10.033], [6.134, 4.733, 8.659], [9.126, 5.378, 7.172], [7.634, 10.082, 6.129], [3.843, 5.244, 7.165], [3.218, 2.199, 20.898], [4.698, 7.495, 24.959], [4.697, 10.218, 24.765], [-0.657, 1.88, 21.146], [8.198, 7.494, 24.957], [6.45, 5.008, 26.72], [-0.0, 9.191, 17.24], [6.455, 3.579, 23.302], [8.2, 10.218, 24.766], [-0.553, 2.568, 26.77], [8.198, 3.715, 26.347], [8.215, 4.458, 22.74], [6.397, 1.443, 21.207], [2.947, 5.009, 26.72], [8.196, 2.244, 24.957], [2.168, 7.606, 21.212], [2.947, 7.817, 26.772], [6.447, 2.567, 26.776], [-0.565, 4.832, 19.997], [-0.37, 1.038, 23.106], [5.133, 2.958, 21.229], [8.199, 8.964, 26.349], [-0.552, 7.817, 26.772], [-0.551, 10.259, 26.723], [6.535, 6.042, 22.897], [1.218, 4.971, 22.721], [5.52, 8.401, 21.756], [2.821, 1.194, 19.08], [8.17, 5.359, 20.907], [6.259, 0.614, 22.964], [0.869, 6.041, 20.966], [-0.553, 5.009, 26.72], [1.198, 3.714, 26.347], [6.786, 7.068, 21.105], [2.738, 8.94, 22.61], [2.884, 3.706, 22.352], [6.448, 10.257, 26.722], [3.021, 0.969, 23.144], [5.207, 5.538, 20.65], [8.2, 4.968, 24.763], [2.77, 6.331, 22.842], [1.199, 10.217, 24.765], [4.698, 4.969, 24.764], [4.698, 2.244, 24.96], [6.325, 6.977, 16.725], [4.698, 3.715, 26.347], [6.447, 6.38, 25.247], [-0.697, 2.974, 19.488], [8.0, 2.573, 21.61], [-0.608, 5.852, 23.231], [1.198, 2.243, 24.958], [0.312, 8.92, 21.6], [2.948, 2.568, 26.773], [2.948, 1.128, 25.248], [4.929, 4.497, 22.653], [6.448, 7.816, 26.774], [1.197, 4.968, 24.764], [1.198, 8.964, 26.348], [-0.254, 3.768, 21.914], [4.432, 0.562, 21.075], [-0.553, 6.379, 25.246], [4.699, 8.965, 26.349], [-0.554, 1.129, 25.247], [1.198, 7.495, 24.956], [2.948, 10.258, 26.724], [1.331, 1.356, 21.177], [10.22, 4.452, 13.98], [1.306, -0.005, 22.712], [-0.494, 8.846, 19.257], [6.447, 1.129, 25.249], [2.947, 6.38, 25.246], [4.587, 9.894, 22.694], [4.358, 3.488, 14.101], [0.344, 5.671, 13.029], [0.875, 4.963, 18.31], [3.24, 6.65, 19.737], [0.222, 6.882, 13.964], [8.472, 8.259, 17.082], [2.799, 10.201, 18.818], [1.862, 9.888, 17.649], [7.94, 2.009, 16.412], [8.494, 8.139, 21.205], [6.838, 7.648, 19.052], [8.123, 4.198, 15.298], [6.913, 2.284, 14.048], [7.141, 2.855, 15.349], [9.663, 4.292, 15.398], [6.4, 0.503, 19.299], [9.232, 6.049, 18.431], [1.653, 5.308, 12.526], [5.265, 1.148, 17.084], [7.09, 8.082, 17.632], [9.48, 1.572, 16.073], [4.44, 3.872, 15.588], [0.733, 7.289, 17.335], [1.134, 9.024, 12.761], [0.036, 6.003, 17.637], [4.847, 5.517, 18.15], [3.38, 4.076, 19.642], [3.798, 7.507, 16.841], [9.714, 1.189, 14.697], [-0.327, 3.089, 16.213], [2.412, 9.281, 19.972], [6.365, 9.432, 17.326], [3.35, 3.462, 16.441], [4.079, 5.398, 19.568], [4.802, 6.469, 16.862], [9.723, 5.859, 11.956], [4.296, 9.771, 18.507], [4.726, 5.465, 15.623], [5.93, 3.458, 16.11], [5.575, 0.125, 18.066], [8.989, 0.03, 20.756], [9.542, 9.099, 20.676]]}, "run_times": ["melt and quench of 2 cells with the learned potential PET-MAD, 64 runs (186 atoms): 3,452 to 8,199 s each on 4 vCPUs (AMD EPYC, Intel Xeon).", "r²SCAN relaxation, 126 runs (186 atoms): 158 to 898 s each on 16 vCPUs (AMD EPYC, Intel Xeon).", "HSE06 single point, 4 runs (186 atoms): 742 to 1,096 s each on 16 vCPUs (AMD EPYC)."]}